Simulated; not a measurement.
{"formula": "CaMg5Rh2", "space_group": "Immm", "property": "electric field gradients and quadrupole couplings", "method": {"name": "r²SCAN", "program": "dft", "known_error": "In our tests on 74 crystals, 83 quadrupole couplings of various elements lay typically 10% from the measured ones, and within 25% four times in five, though small ones can be far off."}, "notes": ["The gradients are for atoms at rest. Vzz is the tensor's principal value of largest size. A coupling is the size of eQVzz/h, for the isotope's tabulated quadrupole moment Q (Stone, IAEA, INDC(NDS)-0833, 2021). A site's number counts its element's sites in the structure's order."], "caution": "Some of these results are doubtful; see the notes after them.", "values": {"sites": {"Ca": {"Vzz_1e21_V_per_m2": 3.68, "asymmetry": 0.06, "isotope": "43Ca", "quadrupole_coupling_size_MHz": 3.63, "highest_NQR_line_MHz": 0.777}, "Mg1": {"Vzz_1e21_V_per_m2": -3.48, "asymmetry": 0.24, "Vzz_axis": "along c (towards a neighbouring Rh)", "isotope": "25Mg", "quadrupole_coupling_size_MHz": 16.8, "highest_NQR_line_MHz": 4.97}, "Mg2": {"Vzz_1e21_V_per_m2": 1.6, "asymmetry": 0.39, "Vzz_axis": "along c", "isotope": "25Mg", "quadrupole_coupling_size_MHz": 7.68, "highest_NQR_line_MHz": 2.24}, "Rh": {"Vzz_1e21_V_per_m2": -0.58, "asymmetry": 0.06}}}, "structure": {"cell": {"a": 4.264, "b": 8.088, "c": 9.841}, "sites": [["Ca", "2a", 0, 0, 0], ["Mg", "2d", 0.5, 0, 0.5], ["Mg", "8l", 0, 0.1808, 0.3294], ["Rh", "4j", 0.5, 0, 0.2398]], "relaxed_in": "r²SCAN", "starting_structure": "a calculated one from the Alexandria database"}, "ground_state": {"method": "r²SCAN", "program": "dft", "energy_above_hull_meV_per_atom": 58, "magnetic_order": "none"}, "notes_on_the_results": {"notes": ["At Ca and Rh, a coarser mesh of k-points may change the gradient by up to a quarter, or by 0.04 × 10²¹ V/m² where it is small."]}, "run_times": {"this_property": ["r²SCAN single point with electric field gradients, 2 runs (8 atoms): 9 s (1,152 k-points) and 19 s (2,400 k-points) on 16 vCPUs (AMD EPYC)."]}}